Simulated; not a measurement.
{"formula": "NiPd8Cu2", "space_group": "C2/m", "property": "magnetic ground state among collinear orders", "method": {"name": "r²SCAN", "program": "dft", "known_error": "On metals of V to Ni other than oxides and halides in our tests, it told rightly whether a magnet has a net moment or is an antiferromagnet in 82 of 96, made strong magnets' net moments 14% too large on average, and gave moments to 13 of 22 that have no magnetic order. Its competing phases and elements may have used any of our builds. Put on one zero, their energies agreed within 0.13 meV per atom in nine of ten, but about one magnetic run in fifty ended in another state."}, "notes": ["The moments are spins alone, and a site's is that within a sphere whose radius is about 0.4 of its atom's shortest bond.", "A label such as Pd1 counts that element's sites, in the structure's order.", "Moments that are too large can reverse the polarisation's sign, as they do in iron.", "In our tests r²SCAN made most magnetic metals' net moments too large, a few by over half. A weak moment can be several times too large, and even a large one may not be real."], "caution": "Some of these results are doubtful; see the notes after them.", "values": {"magnetic_order": "ferromagnetic", "kind_of_order_is_decided_in_this_method": true, "net_moment_μB_per_formula_unit": 2.98, "magnetisation_T": 0.22, "site_moments_μB": {"Ni": 1.26, "Pd1": 0.21, "Pd2": 0.21, "Pd3": 0.24, "Pd4": 0.24, "Cu": 0.04}, "spin_polarisation_at_fermi_level_percent": -43, "list_of_orders": [{"order": "parallel spins", "energy_meV_per_magnetic_atom": 0}, {"order": "spins opposed in none of the Ni–Ni pairs at 3.87 Å, none at 6.09 Å and all at 7.12 Å", "energy_meV_per_magnetic_atom": 14.2}, {"order": "spins opposed in none of the Ni–Ni pairs at 3.87 Å, half at 6.09 Å and none at 7.12 Å", "energy_meV_per_magnetic_atom": 17.3}, {"order": "spins opposed in none of the Ni–Ni pairs at 3.87 Å, all at 6.09 Å and none at 7.12 Å", "energy_meV_per_magnetic_atom": 27}, {"order": "spins opposed in all of the Ni–Ni pairs at 3.87 Å, none at 6.09 Å and half at 7.12 Å", "energy_meV_per_magnetic_atom": 49}]}, "structure": {"cell": {"a": 13.721, "b": 3.872, "c": 6.079, "beta": 106.43}, "sites": [["Ni", "2a", 0, 0, 0], ["Pd", "4i", 0.0945, 0, 0.4505], ["Pd", "4i", 0.1812, 0, 0.9127], ["Pd", "4i", 0.361, 0, 0.8102], ["Pd", "4i", 0.4539, 0, 0.2684], ["Cu", "4i", 0.2733, 0, 0.3641]], "relaxed_in": "r²SCAN", "starting_structure": "a calculated one from the Alexandria database"}, "ground_state": {"method": "r²SCAN", "program": "dft", "energy_above_hull_meV_per_atom": 19}, "notes_on_the_results": {"notes": ["By their coarse meshes of k-points, the list's energies can be several meV off.", "The polarisation is averaged over about 0.1 eV, and is negative since it favours the minority spin.", "This is the lowest state found from eight collinear starts. The list's distances and energies, per Ni, are from rougher runs with fewer k-points, on the structure relaxed from parallel spins. With the two compared states relaxed and with the full k-points, the best other state lies 17.2 meV per Ni higher. The list leaves out further states, from +31 up."]}}